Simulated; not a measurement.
{"material": "amorphous SiO₂/largely crystalline HfO₂ with an oxide layer of Be", "family": "dipole layers between amorphous silica and largely crystalline hafnia", "design": {"dopant": "Be", "codopant": null, "share": 50}, "added_cations_1e14_per_cm2": {"Be": 7.26}, "method": "Learned potentials made this structure. NEP89 quenched the two films, and PET-MAD relaxed them, and then, with every mass set to 25 u, melted the middle of the stack at 5000 K, held it at 3200 K for 4.5 ps, cooled it to 1400 K in 9 ps and then to 100 K, and relaxed it. r²SCAN at 500 eV (PAW, Γ point, dipole correction) then relaxed it for up to 12 steps, towards 0.12 eV/Å. Atoms tagged 0 stayed where the potentials put them, and those tagged 2 moved as one body. The undoped stacks' and crystalline oxides' values were calculated beforehand in the DFT code, with the same PAW files. A threshold shift is the vacuum step of a blank, which is the same stack with a layer of HfO₂, less this stack's.", "check_against_measurements": "This method missed its check: for six elements, differences between mean shifts were 0.32 V off, where 0.25 was allowed and predicting no change gives 0.44. That supports a large change's direction, and not its size. The other quantities are unchecked. No measured shift was compared for Be.", "limits": "There is no silicon channel, gate metal or fixed charge, and the layer was put at the interface by hand. The potentials have no explicit long-range electrostatics. PET-MAD's energies favour large dipoles more than r²SCAN's do, so it probably exaggerates differences between layers. The slab's free faces can set its gap. The melt's height is fixed by an assumed volume for each oxide, which the added thickness mostly repeats.", "note": "This is one small glass. Its step scatters from glass to glass by 0.6 to 1.2 V, depending on the layer, so only the mean of many is a prediction. A state's shares are as the DFT code divides it among the atoms, and another division would give other shares.", "zero_of_the_shifts": "The blank only adds HfO₂ to HfO₂, which should shift nothing, yet its vacuum step lies 0.26 ± 0.05 V from that of the stack with no layer, for an unknown cause. So the zero of these shifts is unsure by about that much, and those from the blank were mostly more negative than the measured ones.", "threshold_shift_of_all_cells_V": {"mean": 0.151, "standard_error": 0.078, "cells": 127, "mean_from_the_stack_with_no_layer": 0.411}, "r2SCAN": {"vacuum_step_hafnia_less_silica_eV": -2.259, "slab_gap_eV": 3.866, "highest_filled_state_shares": {"Si": 0.03, "O": 0.95, "Hf": 0.0, "Be": 0.02}, "lowest_empty_state_shares": {"Si": 0.0, "O": 0.39, "Hf": 0.6, "Be": 0.0}, "threshold_shift_V": 0.867, "largest_force_left_eV_per_angstrom": 0.074, "dopants": {"Be": {"effective_coordination_number": 2.93, "oxygen_bond_angstrom": 1.563, "share_of_its_oxygens_on_Si": 0.59, "share_of_its_oxygens_on_Hf": 0.55}}, "Si_O_Si_bridges": 39, "oxygens_on_one_Si": 18, "O_O_bonds": 0}, "structure_from_the_learned_potentials": {"cell_angstrom": [10.5, 10.5, 28.0], "elements": "Si O O O O O O O O O Si Si O Si O O O O O Si O O Si Si Si O O Si O O O O O Si Si Si Si O O O Si O Si O O Si O Si O O O O O O O Si Si O O Si O Si Si O O Si O O O O O Si Hf Hf O Hf Hf O O O Hf O Hf O O O O O O O O O O O Hf Hf O O O O O O O O O O O Hf O O O Hf O Hf Hf O Hf O O Hf O Hf Hf O O Hf O O Hf O O Hf Hf O Hf O O O Hf O Hf O O Hf O Be Be O O O Be O O Be Be O Be O Be Be", "tags": "0100100000001111101000011001101000111101010101101010101100100110000111101112121222122222222111221122211212211212121112121222111221112121111212211111111111111111", "positions_angstrom": [[1.001, 0.464, 6.447], [0.824, 9.096, 10.148], [0.733, 9.462, 5.82], [10.414, 1.648, 6.106], [2.633, 8.951, 12.087], [9.079, 9.995, 8.784], [3.467, 5.588, 7.659], [7.79, 6.24, 5.459], [2.524, 7.428, 5.834], [0.857, 7.606, 7.772], [3.625, 1.691, 6.911], [9.263, 5.832, 6.042], [10.229, 2.064, 14.982], [4.326, 7.868, 15.986], [7.973, 0.677, 15.203], [6.408, 0.808, 12.06], [6.669, 3.638, 11.95], [1.061, 4.887, 8.009], [3.508, 0.868, 12.62], [0.24, 6.236, 8.402], [2.949, 3.075, 7.397], [9.174, 3.035, 8.139], [0.988, 7.881, 6.169], [7.652, 4.924, 11.542], [2.975, 4.715, 11.388], [4.939, 6.402, 5.511], [7.831, 2.153, 6.081], [3.456, 2.288, 13.331], [0.026, 6.235, 9.979], [4.55, 7.909, 7.591], [5.2, 2.125, 10.199], [6.599, 3.22, 8.139], [0.977, 0.293, 8.053], [2.572, 4.368, 8.272], [8.76, 1.88, 14.32], [0.085, 10.371, 9.372], [0.124, 5.87, 11.551], [7.277, 9.251, 10.71], [10.41, 6.859, 5.449], [5.266, 8.81, 12.549], [3.802, 6.824, 6.626], [7.841, 2.219, 10.253], [9.294, 2.764, 6.515], [7.828, 4.788, 9.921], [5.089, 1.95, 6.243], [5.99, 9.798, 11.548], [2.901, 4.264, 9.825], [7.906, 3.385, 9.116], [3.437, 3.41, 12.172], [3.947, 0.714, 8.144], [3.711, 8.091, 14.544], [9.305, 6.053, 7.666], [10.421, 0.963, 10.532], [6.349, 5.993, 7.621], [1.408, 4.939, 11.858], [6.516, 2.197, 11.202], [7.565, 9.588, 9.115], [6.233, 4.165, 5.684], [0.496, 7.294, 12.223], [6.339, 5.727, 6.014], [6.504, 0.295, 8.889], [5.026, 0.758, 9.333], [1.02, 8.741, 11.734], [2.498, 0.951, 5.999], [7.126, 8.416, 8.096], [6.422, 2.822, 6.552], [9.533, 4.225, 5.789], [6.77, 6.162, 12.168], [5.624, 7.112, 9.875], [4.017, 5.904, 11.716], [4.624, 10.136, 10.513], [5.906, 7.376, 8.326], [1.376, 0.802, 15.584], [1.928, 3.503, 18.391], [4.704, 2.826, 14.246], [8.83, 7.07, 22.122], [9.118, 9.543, 14.316], [1.826, 8.324, 20.538], [3.621, 9.453, 18.948], [1.83, 0.349, 20.732], [3.579, 9.736, 21.021], [5.329, 8.324, 20.54], [8.836, 3.32, 18.316], [0.082, 5.92, 22.546], [3.579, 3.113, 22.493], [8.829, 5.597, 20.736], [0.079, 8.36, 22.494], [5.328, 3.073, 20.536], [7.075, 3.112, 22.492], [7.078, 8.362, 22.497], [3.58, 0.673, 22.546], [7.19, 5.57, 14.8], [5.524, 4.119, 16.663], [8.337, 4.048, 16.584], [3.579, 4.485, 21.021], [0.079, 9.734, 21.024], [2.939, 7.376, 16.925], [3.098, 5.086, 15.073], [0.08, 3.111, 22.491], [7.078, 0.672, 22.551], [1.83, 3.074, 20.536], [8.433, 9.069, 16.612], [1.642, 4.994, 17.026], [3.58, 5.922, 22.549], [5.771, 1.342, 17.544], [8.828, 8.324, 20.54], [5.331, 0.348, 20.732], [7.067, 5.697, 16.998], [2.045, 2.421, 14.163], [5.328, 5.599, 20.733], [8.895, 6.39, 17.486], [7.079, 9.735, 21.026], [7.99, 3.223, 14.15], [1.831, 7.069, 22.12], [5.164, 3.144, 18.4], [0.035, 9.732, 12.561], [8.657, 8.078, 18.348], [8.828, 0.348, 20.737], [3.672, 4.466, 18.902], [5.33, 1.82, 22.12], [5.06, 9.123, 16.723], [8.829, 1.82, 22.121], [5.329, 7.07, 22.122], [7.078, 5.923, 22.546], [8.712, 1.404, 17.986], [3.956, 0.295, 17.312], [7.029, 4.209, 18.832], [0.08, 0.672, 22.547], [1.83, 1.821, 22.12], [0.008, 8.899, 18.803], [0.056, 4.095, 18.947], [1.909, 8.6, 18.329], [7.078, 4.485, 21.021], [0.34, 9.675, 15.203], [0.08, 4.485, 21.021], [3.446, 2.028, 18.321], [1.221, 2.474, 16.842], [1.878, 10.282, 17.356], [7.44, 0.238, 17.145], [1.832, 5.599, 20.73], [1.106, 3.914, 15.274], [3.575, 8.363, 22.492], [8.828, 3.074, 20.538], [5.061, 4.65, 14.824], [8.174, 7.959, 13.824], [9.989, 0.553, 11.916], [3.849, 8.474, 13.121], [8.963, 0.895, 13.026], [6.656, 7.115, 18.424], [5.278, 6.561, 16.044], [5.36, 6.514, 11.221], [7.004, 9.527, 18.881], [9.202, 5.203, 12.036], [2.665, 5.889, 16.368], [8.548, 4.443, 14.961], [10.073, 4.854, 14.751], [3.448, 10.25, 11.677], [3.36, 0.635, 15.516], [5.912, 8.306, 19.001], [7.423, 6.672, 13.64]]}, "structure_after_r2SCAN": {"cell_angstrom": [10.5, 10.5, 28.0], "elements": "Si O O O O O O O O O Si Si O Si O O O O O Si O O Si Si Si O O Si O O O O O Si Si Si Si O O O Si O Si O O Si O Si O O O O O O O Si Si O O Si O Si Si O O Si O O O O O Si Hf Hf O Hf Hf O O O Hf O Hf O O O O O O O O O O O Hf Hf O O O O O O O O O O O Hf O O O Hf O Hf Hf O Hf O O Hf O Hf Hf O O Hf O O Hf O O Hf Hf O Hf O O O Hf O Hf O O Hf O Be Be O O O Be O O Be Be O Be O Be Be", "tags": "0100100000001111101000011001101000111101010101101010101100100110000111101112121222122222222111221122211212211212121112121222111221112121111212211111111111111111", "positions_angstrom": [[1.001, 0.464, 6.447], [0.817, 9.089, 10.129], [0.733, 9.462, 5.82], [10.414, 1.648, 6.106], [2.639, 8.982, 12.058], [9.079, 9.995, 8.784], [3.467, 5.588, 7.659], [7.79, 6.24, 5.459], [2.524, 7.428, 5.834], [0.857, 7.606, 7.772], [3.625, 1.691, 6.911], [9.263, 5.832, 6.042], [10.274, 2.131, 14.941], [4.427, 7.945, 15.905], [8.014, 0.746, 15.14], [6.414, 0.822, 12.06], [6.66, 3.659, 11.939], [1.061, 4.887, 8.009], [3.529, 0.887, 12.608], [0.24, 6.236, 8.402], [2.949, 3.075, 7.397], [9.174, 3.035, 8.139], [0.988, 7.881, 6.169], [7.66, 4.937, 11.53], [2.987, 4.724, 11.381], [4.939, 6.402, 5.511], [7.831, 2.153, 6.081], [3.509, 2.31, 13.317], [0.041, 6.245, 9.982], [4.55, 7.909, 7.591], [5.204, 2.134, 10.192], [6.599, 3.22, 8.139], [0.977, 0.293, 8.053], [2.572, 4.368, 8.272], [8.812, 1.94, 14.261], [0.088, 10.371, 9.36], [0.142, 5.877, 11.55], [7.283, 9.257, 10.709], [10.41, 6.859, 5.449], [5.276, 8.814, 12.534], [3.802, 6.824, 6.626], [7.844, 2.226, 10.258], [9.294, 2.764, 6.515], [7.835, 4.793, 9.914], [5.089, 1.95, 6.243], [5.999, 9.812, 11.541], [2.907, 4.272, 9.824], [7.906, 3.385, 9.116], [3.476, 3.423, 12.153], [3.947, 0.714, 8.144], [3.702, 8.164, 14.515], [9.305, 6.053, 7.666], [10.462, 0.984, 10.503], [6.349, 5.993, 7.621], [1.42, 4.934, 11.867], [6.514, 2.208, 11.197], [7.565, 9.588, 9.115], [6.233, 4.165, 5.684], [0.539, 7.296, 12.222], [6.339, 5.727, 6.014], [6.504, 0.295, 8.889], [5.031, 0.766, 9.326], [1.031, 8.746, 11.709], [2.498, 0.951, 5.999], [7.126, 8.416, 8.096], [6.422, 2.822, 6.552], [9.533, 4.225, 5.789], [6.777, 6.179, 12.156], [5.63, 7.129, 9.877], [4.025, 5.919, 11.714], [4.631, 10.149, 10.51], [5.906, 7.376, 8.326], [1.421, 0.867, 15.536], [2.018, 3.59, 18.304], [4.774, 2.856, 14.205], [8.934, 7.121, 22.046], [9.162, 9.6, 14.267], [1.93, 8.375, 20.461], [3.714, 9.517, 18.872], [1.933, 0.401, 20.656], [3.682, 9.787, 20.945], [5.432, 8.375, 20.463], [8.932, 3.369, 18.238], [0.186, 5.971, 22.469], [3.682, 3.164, 22.416], [8.933, 5.649, 20.659], [0.183, 8.411, 22.418], [5.431, 3.125, 20.46], [7.179, 3.163, 22.415], [7.182, 8.414, 22.421], [3.684, 0.724, 22.47], [7.312, 5.62, 14.74], [5.615, 4.208, 16.584], [8.442, 4.116, 16.522], [3.683, 4.536, 20.945], [0.183, 9.786, 20.947], [3.09, 7.41, 16.885], [3.227, 5.147, 15.002], [0.183, 3.163, 22.414], [7.182, 0.724, 22.474], [1.933, 3.126, 20.46], [8.503, 9.14, 16.54], [1.745, 5.072, 16.941], [3.683, 5.974, 22.472], [5.846, 1.419, 17.481], [8.932, 8.376, 20.463], [5.435, 0.4, 20.655], [7.167, 5.777, 16.908], [2.094, 2.473, 14.134], [5.432, 5.65, 20.656], [9.0, 6.474, 17.393], [7.182, 9.786, 20.949], [8.04, 3.283, 14.096], [1.934, 7.121, 22.043], [5.262, 3.228, 18.311], [0.042, 9.74, 12.521], [8.758, 8.151, 18.26], [8.932, 0.399, 20.66], [3.774, 4.54, 18.831], [5.433, 1.871, 22.043], [5.149, 9.22, 16.62], [8.932, 1.872, 22.045], [5.432, 7.121, 22.045], [7.181, 5.974, 22.469], [8.771, 1.458, 17.91], [4.029, 0.375, 17.229], [7.132, 4.261, 18.764], [0.183, 0.724, 22.47], [1.934, 1.873, 22.043], [0.116, 8.946, 18.724], [0.148, 4.16, 18.877], [2.02, 8.643, 18.252], [7.181, 4.537, 20.945], [0.386, 9.752, 15.148], [0.184, 4.537, 20.944], [3.529, 2.123, 18.213], [1.263, 2.551, 16.793], [1.964, 10.323, 17.286], [7.493, 0.306, 17.064], [1.935, 5.651, 20.653], [1.161, 3.986, 15.204], [3.679, 8.414, 22.415], [8.932, 3.125, 20.461], [5.168, 4.688, 14.722], [8.198, 8.037, 13.75], [10.034, 0.578, 11.88], [3.852, 8.507, 13.084], [9.019, 0.967, 12.97], [6.744, 7.171, 18.343], [5.416, 6.664, 15.894], [5.365, 6.535, 11.218], [7.098, 9.582, 18.813], [9.206, 5.231, 12.029], [2.778, 5.954, 16.277], [8.626, 4.5, 14.891], [10.141, 4.92, 14.665], [3.452, 10.279, 11.656], [3.413, 0.717, 15.45], [6.025, 8.357, 18.943], [7.487, 6.725, 13.581]]}, "run_times": ["melt and quench of 2 cells with the learned potential PET-MAD, 64 runs (160 atoms): 2,552 to 5,423 s each on 4 vCPUs (AMD EPYC, Intel Xeon).", "r²SCAN relaxation, 127 runs (160 atoms): 100 to 763 s each on 16 vCPUs (AMD EPYC, Intel Xeon).", "HSE06 single point, 4 runs (160 atoms): 381 to 795 s each on 16 vCPUs (AMD EPYC, Intel Xeon)."]}